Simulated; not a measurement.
{"property": "binding of a point defect to a dislocation", "host": "AlP", "host_structure": "zinc-blende", "dislocation": "30° Shockley partial", "burgers_vector": "1/6⟨112⟩, 2.24 Å long", "line": "⟨110⟩", "glide_plane": "{111}", "core": "Al core", "form": "glide set, with its core atoms paired along the line", "defect": "P vacancy", "series": ["Substitutes for P, and its vacancy, at the 30° Shockley partial (Al core) in AlP, by defect", "P vacancy at the dislocations of AlP, by dislocation"], "definition": "The defect's energy in the perfect crystal less that at its best place found at the core, each over the same cell without it, so that a positive value means attraction. The defect is defined by the atoms added and removed, and may take any shape. The main value has the Fermi level 55% of the way up each method's own gap, which is about as near to the middle as the clean cores stay neutral in HSE06, and on each side the charge that HSE06 makes stable there, among those found. The cores' own bands keep their filling.", "cell": "A periodic cell of 576 atoms, 15.5 Å long along the line, has two straight dislocations of opposite sign, joined by a ribbon of intrinsic stacking fault. Each lies 19 Å from the nearest other, and the cell was strained to cancel its mean stress, except along the line. The two cores are chemically unlike, and can carry opposite charges, which shifts each one's electrostatic potential. One dislocation takes the defect.", "method": "Plane-wave PAW DFT in our DFT code, at 0 K, with no vibrations or spin–orbit coupling. Every run has a cutoff of 330 eV (the middle of its fade, and below the program's default for many elements) and Gaussian smearing of 0.01 eV. r²SCAN relaxed the structures, at its own lattice. The values in HSE06 and a dielectric-dependent r²SCAN hybrid (13.6% exact exchange, which is 1/ε∞ in r²SCAN) are single points on those. Each supercell's energy follows our DFT code's search for lower electronic states, magnetic ones included. The reference is a perfect supercell of 576 atoms with the same length along the line. Forces are under 0.02 eV/Å, at the k-point (¼, ¼, ¼). Charged cells have Kumagai and Oba's correction, with r²SCAN's static permittivity (a mean of 9.5), and the two cells are aligned by the potential at the atoms farthest from the cores. A charge counts only where our own test finds its carriers bound to the defect, and not spread through the cell or along a core. A carrier that only a hybrid's own relaxation would trap is missed.", "search": "At the core the learned potential PET-MAD made 68 relaxations, from unlike sites and from random leaps. At each charge of the main search another learned potential relaxed 48 starts. In 176 more in all, a neighbour had filled the vacancy. DFT relaxed 26 structures: the lowest of those and some sites picked for their strain or bonding, and at other charges its own lowest and some with a bond opened. The perfect crystal was searched likewise, with 24 in DFT.", "known_errors": "This kind of calculation missed its small check against measurements. In Si, r²SCAN binds neutral O 44% and neutral B 90% more strongly than measured, and neutral Au 53% more weakly, though measurements average over sites. A weaker check of sites, mostly against images of nitride alloys, passed with 9 of 10: in eight cases in GaN, AlN and diamond (four from one experiment) r²SCAN puts the solute on the observed side of the core, as its size alone would, and in GaN it picks the dislocation that gathers more Al, but not the one that gathers more Mg. Binding energies in other hosts, and the charge levels, are unchecked. In 15 repeats, a cell with 1.8 times the atoms changed r²SCAN's binding by 0.025 eV (3%) on average, and by up to 0.08 eV (20%) for a charged dopant in GaAs. In 5, a longer line changed it by 0.016 eV (1%) on average. In 29 random cases, two searches from different seeds, one twice as wide and neither with exchanges of atoms, gave main values within 0.05 eV in 25. For a vacancy and an interstitial in SiC they differed by 0.6 and 0.7 eV (19 and 66%). In 6 cases the energy at some charge differed by over 0.1 eV, so the other charges and the levels are less sure. On 67 bindings in 14 semiconductors, r²SCAN in VASP differed by 0.024 eV (2%) on average, and at most by 0.18 eV (43%), for Cu in InP. That leaves out five in which VASP ended in another spin state, and those in which it gave no value. In 58 tests of r²SCAN, PBEsol and RPBE on small cells, these settings gave forces within 0.5% of those at 600 eV with the default cores.", "doubts": ["A charged defect's binding here includes the electrostatic potential of a charged line, which depends on the distance to the other core, and in a real crystal on its screening.", "Some of these results are doubtful; see the notes after them."], "charge": {"at_the_core": 1, "in_the_perfect_crystal": 1}, "binding_energy_eV": {"r²SCAN": 1.14, "HSE06": 1.13, "dielectric-dependent r²SCAN hybrid": 1.15}, "agreement": "All find attraction. They span 0.02 eV, or 2% of their mean size.", "by_charge": {"+3": {"r²SCAN at the core": "3 Al at 1.73–2.50 Å from the defect's middle, 0.0 μB, but not stable while the clean core is neutral, so the core itself may hold these carriers", "r²SCAN in the perfect crystal": "4 Al at 2.96–2.97 Å from the defect's middle, 0.0 μB"}, "+2": {"r²SCAN at the core": "3 Al at 1.75–2.43 Å from the defect's middle, 1.0 μB, but not stable while the clean core is neutral, so the core itself may hold these carriers", "r²SCAN in the perfect crystal": "4 Al at 2.66–2.67 Å from the defect's middle, 1.0 μB"}, "+1": {"r²SCAN at the core": "3 Al at 1.77–2.37 Å from the defect's middle, 0.0 μB", "r²SCAN in the perfect crystal": "4 Al at 2.33–2.35 Å from the defect's middle, 0.0 μB", "binding_eV": {"r²SCAN": 1.14, "HSE06": 1.13}}, "0": {"r²SCAN at the core": "4 Al at 1.79–2.34 Å from the defect's middle, 1.0 μB", "r²SCAN in the perfect crystal": "4 Al at 2.15–2.17 Å from the defect's middle, 1.0 μB", "binding_eV": {"r²SCAN": 1.29, "HSE06": 1.27}}, "−1": {"r²SCAN at the core": "4 Al at 1.85–2.19 Å from the defect's middle, 0.0 μB", "r²SCAN in the perfect crystal": "4 Al at 2.05–2.06 Å from the defect's middle, 0.0 μB", "binding_eV": {"r²SCAN": 1.3, "HSE06": 1.27}}, "−2": {"r²SCAN at the core": "not calculated", "r²SCAN in the perfect crystal": "4 Al at 1.23–2.22 Å from the defect's middle, 1.0 μB, and metastable, as freeing carriers to a band gains 0.60 eV"}, "−3": {"r²SCAN at the core": "changes the other dislocation's bonds, probably by passing carriers to it", "r²SCAN in the perfect crystal": "a central Al with 3 Al + 3 P at 2.65–2.78 Å, 0.0 μB, and metastable, as freeing carriers to a band gains 1.16 eV"}}, "charge_levels": {"about": "Transitions between the charges that count, in eV above the perfect crystal's valence edge, so with no shallow, hydrogen-like ones. HSE06 has only the charges that r²SCAN makes stable, or nearly so, in or near its gap, at the core or in the crystal. The core's are given only within the window in which the clean core stays neutral, as judged by the clean array's bands and by opening a bond to trap two carriers. Here it's narrowed by a deeper trap, which separate runs found by relaxing a guest's charged form without the guest.", "r²SCAN": {"crystal's_gap": 1.92, "in_the_perfect_crystal": {"+3/+1": 0.15, "+1/0": 1.45, "0/−1": 1.53}, "window": [1.04, 1.85], "at_the_core": {"+1/0": 1.3, "0/−1": 1.52}, "binding_eV_with_the_Fermi_level_at_the_window's_ends": [1.14, 1.3]}, "HSE06": {"crystal's_gap": 2.28, "in_the_perfect_crystal": {"+3/+1": 0.48, "+1/−1": 1.74}, "window": [1.26, 2.28], "at_the_core": {"+1/0": 1.62, "0/−1": 1.71}, "binding_eV_with_the_Fermi_level_at_the_window's_ends": [1.13, 1.27]}}, "by_place": {"about": "r²SCAN's binding at each unlike place that it relaxed, with the charge +1 there and in the perfect crystal.", "columns": ["x from the core's middle (Å)", "y", "the clean site's volume (% over the crystal's)", "nearest atoms", "binding (eV)"], "rows": [[-2.0, -0.5, -1.2, "3 Al at 1.77–2.37 Å from the defect's middle", 1.14], [2.2, -0.5, -0.1, "3 Al at 1.76–2.37 Å from the defect's middle", 1.13], [0.1, 2.8, -0.7, "3 Al at 2.06–2.14 Å from the defect's middle", 1.06], [-1.7, -0.4, 7.1, "4 Al at 1.48–2.35 Å from the defect's middle", 0.86], [-0.4, -3.5, 4.2, "2 Al at 1.99–2.18 Å from the defect's middle", 0.33], [8.5, -10.0, 0.0, "4 Al at 2.29–2.41 Å from the defect's middle", 0.0, "between the dislocations"]]}, "structures_in_r²SCAN": {"about": "Of the main states. Atoms are given in Å from the middle of the defect, with z along the line, and at the core y normal to {111}. The crystal's nearest neighbours are 2.37 Å apart.", "clean_core": {"period_ang": 7.75, "in_7.75_ang_of_line": {"rings_of_3_4_5_or_7_atoms": {"5": 3}, "atoms_without_their_four_usual_neighbours": {"Al bonded to 1 Al and 3 P": 2}}, "shortest_and_longest_bonds_ang": {"Al–P": [2.32, 2.46], "Al–Al": [2.59, 2.59]}, "least_and_greatest_bond_angle_deg": [87, 127]}, "at_the_core": {"ang_from_the_core's_middle": 2.0, "side": "away from the extra half-plane (stretched)", "clean_site's_Voronoi_volume_percent_over_the_crystal's": -1.2, "clean_site's_neighbours": {"Al": 4}, "electron's_potential_energy_at_the_clean_site_over_the_far_atoms'_eV": 0.34, "nearest_atoms": "3 Al at 1.77–2.37 Å from the defect's middle", "ang_off_its_site": 0.01, "host_atoms_that_moved_over_0.3_bonds": 0, "moment_added_to_the_cell_muB": 0.0, "charge_correction_eV": 0.08, "atoms": ["Al 1.48 0.96 0.05", "Al -0.73 0.93 -1.77", "Al -0.87 0.84 2.04", "Al 0.41 -2.70 0.50", "P -3.02 0.07 -1.77", "Al 1.94 1.02 2.84", "P -1.89 -3.11 0.37", "P 1.55 -3.03 -1.47", "P -3.11 0.02 2.03", "P 0.21 0.09 -3.79", "P 3.74 0.08 -0.69", "P -1.15 3.19 1.81", "P 2.02 3.28 -0.27", "P 0.15 0.01 4.01", "P -1.17 3.25 -2.06", "Al -3.02 -2.30 -1.63", "Al 0.34 -2.25 -3.50"]}, "in_the_perfect_crystal": {"nearest_atoms": "4 Al at 2.33–2.35 Å from the defect's middle", "ang_off_its_site": 0.0, "host_atoms_that_moved_over_0.3_bonds": 0, "moment_added_to_the_cell_muB": 0.0, "charge_correction_eV": 0.08, "atoms": ["Al 0.00 -2.33 0.00", "Al 2.20 0.78 0.00", "Al -1.10 0.78 1.92", "Al -1.11 0.78 -1.92", "P 1.11 -3.12 -1.93", "P 3.31 -0.01 -1.93", "P 1.11 -3.12 1.93", "P -2.22 -3.12 0.00", "P -1.10 3.14 1.91", "P -3.32 -0.01 1.91", "P 2.20 3.14 0.00", "P 3.31 -0.01 1.93", "P -1.10 3.14 -1.91", "P -3.33 -0.01 -1.91", "P 0.01 -0.01 3.84", "P 0.01 -0.01 -3.84"]}}, "notes_on_the_results": {"doubts": ["In HSE06 the clean cell would itself take up charge at that Fermi level, so the neutral line isn't the true reference there."]}, "run_times": ["r²SCAN relaxation of the host alone in the dipole's cell, with a search for lower electronic states, in our DFT code (576 atoms): 26 s on one H100.", "a search of a defect's sites and shapes, with the learned potential PET-MAD, 2 runs (576 atoms): 268 to 393 s each on 16 vCPUs (AMD EPYC 9755).", "r²SCAN relaxation of the defect in the dipole's cell, with a search for lower electronic states, in our DFT code, 26 runs (575 atoms): 26 to 58 s each on one H100.", "relaxations with a learned potential, and not DFT, 24 runs (575 atoms): 4 to 13 s each on one shared H100.", "HSE06 single point of the defect in the dipole's cell, with a search for lower electronic states, in our DFT code, 5 runs (575 atoms): 45 to 68 s each on one H100.", "HSE06 single point of the host alone in the dipole's cell, with a search for lower electronic states, in our DFT code (576 atoms): 45 s on one H100.", "r²SCAN relaxation of carriers that the clean core traps, in the dipole's cell, with a search for lower electronic states, in our DFT code, 2 runs (576 atoms): 24 to 43 s each on one H100.", "HSE06 single point of carriers that the clean core traps, in the dipole's cell, with a search for lower electronic states, in our DFT code (576 atoms): 45 s on one H100.", "dielectric-dependent r²SCAN hybrid single point of the defect in the dipole's cell, with a search for lower electronic states, in our DFT code (575 atoms): 64 s on one H100.", "dielectric-dependent r²SCAN hybrid single point of the host alone in the dipole's cell, with a search for lower electronic states, in our DFT code (576 atoms): 65 s on one H100.", "r²SCAN relaxation of the host alone in the perfect supercell, with a search for lower electronic states, in our DFT code (576 atoms): 24 s on one H100.", "r²SCAN relaxation of the defect in the perfect supercell, with a search for lower electronic states, in our DFT code, 24 runs (575 atoms): 24 to 104 s each on one H100.", "HSE06 single point of the defect in the perfect supercell, with a search for lower electronic states, in our DFT code, 5 runs (575 atoms): 43 to 50 s each on one H100.", "HSE06 single point of the host alone in the perfect supercell, with a search for lower electronic states, in our DFT code (576 atoms): 44 s on one H100.", "dielectric-dependent r²SCAN hybrid single point of the defect in the perfect supercell, with a search for lower electronic states, in our DFT code (575 atoms): 74 s on one H100.", "dielectric-dependent r²SCAN hybrid single point of the host alone in the perfect supercell, with a search for lower electronic states, in our DFT code (576 atoms): 68 s on one H100."]}